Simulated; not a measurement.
{"formula": "Zr4CoCuP2", "space_group": "Pm", "property": "magnetic ground state among collinear orders", "method": {"name": "r²SCAN", "program": "dft", "known_error": "On metals of V to Ni other than oxides and halides in our tests, it told rightly whether a magnet has a net moment or is an antiferromagnet in 82 of 96, made strong magnets' net moments 14% too large on average, and gave moments to 13 of 22 that have no magnetic order. Its competing phases and elements may have used any of our builds. Put on one zero, their energies agreed within 0.13 meV per atom in nine of ten, but about one magnetic run in fifty ended in another state."}, "notes": ["The moments are spins alone, and a site's is that within a sphere whose radius is about 0.4 of its atom's shortest bond.", "A label such as Zr2 counts that element's sites, in the structure's order.", "r²SCAN puts the magnetic metals Cr, Fe and Co too low in energy beside many of their compounds, so one that has been made can seem unstable, most of all where that element is among its competing phases.", "Plain r²SCAN's moments in the antiferromagnetic metals that we tested were about right where the measured ones are large, but 1 to 2 μB too high where those are about 2 μB or less. Plain r²SCAN also gives moments, small or large, to many metals that have no magnetic order."], "caution": "Some of these results are doubtful; see the notes after them.", "structure": {"cell": {"a": 5.256, "b": 3.642, "c": 7.508, "beta": 109.84}, "sites": [["Zr", "1a", 0, 0, 0], ["Zr", "1a", 0.4937, 0, 0.4873], ["Zr", "1b", 0.0596, 0.5, 0.6303], ["Zr", "1b", 0.5681, 0.5, 0.1451], ["Co", "1a", 0.9216, 0, 0.3623], ["Cu", "1b", 0.6392, 0.5, 0.7786], ["P", "1a", 0.4215, 0, 0.8572], ["P", "1b", 0.1376, 0.5, 0.2777]], "relaxed_in": "r²SCAN", "starting_structure": "a calculated one from the Open Quantum Materials Database"}, "values": {"magnetic_order": "antiferromagnetic", "kind_of_order_is_decided_in_this_method": true, "net_moment_μB_per_formula_unit": 0.0, "site_moments_μB": {"Zr2": [0.07, -0.07], "Co": [0.97, -0.97]}, "list_of_orders": [{"order": "the ground state's order (spins opposed in all of the Co–Co pairs at 3.64 Å, all at 5.25 Å and none at 7.49 Å)", "energy_meV_per_magnetic_atom": -19.3}, {"order": "spins opposed in all of the Co–Co pairs at 3.64 Å, all at 5.25 Å and half at 7.49 Å", "energy_meV_per_magnetic_atom": -17.2}, {"order": "spins opposed in all of the Co–Co pairs at 3.64 Å, all at 5.25 Å and all at 7.49 Å", "energy_meV_per_magnetic_atom": -12.5}, {"order": "spins opposed in all of the Co–Co pairs at 3.64 Å, none at 5.25 Å and all at 7.49 Å (0.7 μB on Co)", "energy_meV_per_magnetic_atom": -9.4}, {"order": "no moments", "energy_meV_per_magnetic_atom": 0}]}, "ground_state": {"method": "r²SCAN", "program": "dft", "energy_above_hull_meV_per_atom": 8}, "notes_on_the_results": {"notes": ["By their coarse meshes of k-points, the list's energies can be several meV off.", "Spins are opposed in all of the Co–Co pairs at 3.64 Å and in all at 5.26 Å. The spins form alternating (110) layers, 2.9 Å apart.", "This is the lowest state found from 11 collinear starts. The list's distances and energies, per Co, are from rougher runs with fewer k-points, on the structure relaxed from parallel spins. With the two compared states relaxed and with the full k-points, this state lies 25 meV per Co below the state without moments. The list leaves out further states, from −7.6 up.", "By our own fit to the orders' energies, the couplings compete. So a non-collinear order, which this search leaves out, may be lower."]}}